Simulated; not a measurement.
{"formula": "Sr5In4", "space_group": "C2/m", "property": "optical response and colour of a metal", "method": {"name": "r²SCAN", "program": "dft", "known_error": "In our tests on 21 metals, its reflectance near 633 nm missed the measured one by 4 percentage points in the median, but by 19 to 28 in copper, TiN and AuAl₂, and in an earlier test by 38 in VN."}, "notes": ["The spectrum is that of independent particles, without local fields or spin–orbit coupling. The free electrons' damping isn't calculated, but taken as 0.1 eV. The transitions between bands are smeared by 0.1 eV, and their lifetimes, which would smooth peaks and dips, are left out.", "A reflectance is a flat surface's at normal incidence, and the colour is that of its mirror reflection in daylight. They and ε are means over polarisations. The film is free-standing and has that mean ε, and the sunlight is AM1.5G. The sphere is far smaller than the wavelength, and a value for a range is a mean over photon energy.", "The lowest plasmon is taken as the first energy at which ε₁ rises through zero with an ε₂ under 2, or under 5 if that zero is sharp. The strongest peak of energy loss can lie far higher. Over 8 eV ε₁ often grazes zero, so the plasmon can be many eV wide, and another zero could have counted. Its energy hasn't been tested against measurement."], "structure": {"cell": {"a": 11.989, "b": 5.211, "c": 11.819, "beta": 113.89}, "sites": [["Sr", "2a", 0, 0, 0], ["Sr", "4i", 0.1036, 0, 0.3981], ["Sr", "4i", 0.2493, 0, 0.8284], ["In", "4i", 0.3884, 0, 0.3819], ["In", "4i", 0.4435, 0, 0.1649]], "relaxed_in": "r²SCAN", "starting_structure": "a calculated one from the Alexandria database"}, "values": {"unscreened_plasma_energy_of_free_electrons_eV": 2.24, "least_unscreened_plasma_energy_over_polarisations_eV": 1.61, "polarisation_of_plasmon_and_onset": "in the direction in which the crystal conducts best", "lowest_plasmon_eV": 10.11, "interband_onset_eV": null, "reflectance_percent": {"450 nm": 44, "550 nm": 53, "633 nm": 54, "650 nm": 55}, "permittivity_at_633_nm": {"ε1": -4.5, "ε2": 13}, "interband_ε2": {"0.5 eV": 48, "0.75 eV": 18, "1 eV": 17, "1.25 eV": 22, "1.5 eV": 22, "2 eV": 12, "3 eV": 6.0, "5 eV": 4.4}, "plasmonic_quality_−ε1/ε2_at_633_nm": 0.35, "colour_CIELAB": {"L*": 78, "a*": -2, "b*": 8, "C*": 8}, "sunlight_absorbed_by_an_opaque_piece_percent": 47, "daylight_through_a_10_nm_film_percent": 39, "width_of_hyperbolic_range_eV": 0.0, "absorption_of_a_small_sphere_in_water_um2_per_um3": {"400 to 700 nm": 31, "700 to 1350 nm": 7.5}, "mean_interband_ε2_from_800_to_2500_nm": 23}, "ground_state": {"method": "r²SCAN", "program": "dft", "energy_above_hull_meV_per_atom": 35, "magnetic_order": "none"}, "notes_on_the_results": {"notes": ["The free electrons' plasma energy is 2.24 eV (2.8 along b, 2.1 nearly perpendicular to the ab plane and 1.6 at 8° from a). The plasmon is given for light polarised in the direction in which the crystal conducts best. That polarisation's ε₁ first rises through zero at 1.35 eV, but with an ε₂ of 11 that is too damped to count as a plasmon. The lowest zero that is sharp, or has little loss, is the plasmon at 10.11 eV.", "Up to 8 eV, the mean ε₂ of the transitions between bands has local peaks of 24 at 1.4 eV and 5.9 at 3.9 eV. For light polarised in the direction in which the crystal conducts best, the ε₂ of the transitions between bands is already over 1 at 0.3 eV, the lowest energy that is looked at, so no onset is given. A clear window, in which it stays under 1 just above the plasmon, is looked for only where the plasmon lies under 5 eV.", "At 633 nm, by axis, ε is −10 + 14i at 30° from c, −5.2 + 15i at 54° from a and 1.7 + 9.6i along b. Depending on the polarisation, the reflectance runs from 38 to 63%, a contrast of 25 points.", "Between 0.5 and 5 eV, a small sphere of it in water absorbs with its most prominent peak at 3.24 eV, where its cross-section for each volume is 62 μm² per μm³ and ε is −2.0 + 3.6i for the polarisation that absorbs most. By 5 eV that cross-section has risen further, to 93. The sphere's plasmon needs ε₁ near −3.5 and a small ε₂.", "From 0.3 eV, the lowest energy that is looked at, to 2.31 eV, ε₁ is negative for one polarisation and positive for another, and that is the widest of several such stretches. But to count as hyperbolic it has to be larger in size than ε₂ in both, and no such range is 0.05 eV wide. Within that stretch it comes nearest at 0.84 eV, where ε is −12 + 17i nearly perpendicular to the ab plane and 13 + 18i at 5° from a."]}, "run_times": {"this_property": ["r²SCAN single point with independent-particle optics (9 atoms, 200 k-points, 100-point k-mesh for the optics, 167 bands, k·p interpolation between the k-points): 40 s on 16 vCPUs (AMD EPYC)."]}}